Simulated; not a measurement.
{"formula": "NaSbS2", "space_group": "C2/c", "property": "lattice thermal conductivity", "of": {"temperature_K": 300}, "method": {"name": "the phonons' Boltzmann equation with three-phonon, four-phonon and isotope scattering, and wave-like tunnelling between branches, on forces from r²SCAN", "program": "The DFT code, phono3py 4.13 and FourPhonon 1.3, with our own scripts for the force constants", "known_error": "In our test of r²SCAN near 300 K on 7 crystals with such strongly damped phonons, it was typically a factor of 1.4 from the measured value, and mostly too low."}, "notes": ["The conductivity is a mean over directions, for the perfect lattice as it is at 0 K, whether or not that survives to this temperature.", "The force constants were fitted to the forces in 178 randomly displaced supercells, with Born charges found by perturbation theory with r²SCAN.", "The strongest bonds set the cubic forces' share, which says little of a loosely held atom.", "The carriers' medians are weighted by the heat that each mode carries, and that of the free path needn't be the product of the other two. These medians follow whichever modes still carry the heat, so more scattering can raise them.", "Branches are counted from the lowest at each wavevector.", "The phonons' mesh has 1,458 wavevectors, and a listed mode's share of the heat is that of all its equivalent wavevectors together. The modes nearest Γ also stand for the longer waves that the mesh misses, so their shares, and those of the lowest frequencies, depend on the mesh.", "Tunnelling between branches is in the conductivity, and is left out of the shares of the heat and of the medians.", "Wavevectors q are in the reciprocal axes of the conventional cell.", "The values leave out spin–orbit coupling.", "The remaining notes are on the crystal's structure and ground state.", "The gap in r²SCAN is typically 20 to 30% too narrow, by our tests."], "caution": "Some of these results are doubtful; see the notes after them.", "structure": {"cell": {"a": 8.285, "b": 8.328, "c": 6.863, "beta": 124.58}, "sites": [["Na", "4e", 0, 0.1343, 0.25], ["Sb", "4e", 0, 0.6015, 0.25], ["S", "8f", 0.2213, 0.4114, 0.2407]], "relaxed_in": "r²SCAN", "starting_structure": "a measured one from the Crystallography Open Database"}, "values": {"conductivity_W_per_m_K": 1.4, "conductivity_by_axis_W_per_m_K": {"a": 1.6, "b": 1.2, "c": 1.8}, "principal_conductivities_W_per_m_K": [1.2, 1.3, 1.8], "isotopically_pure_conductivity_W_per_m_K": 1.4, "conductivity_in_100_nm_grains_W_per_m_K": 1.2, "conductivity_by_axis_within_one_100_nm_grain_W_per_m_K": {"a": 1.3, "b": 0.9, "c": 1.5}, "frequency_below_which_heat_is_carried_in_100_nm_grains_cm-1": {"50%": 44, "90%": 193}, "percent_of_heat_by_the_lowest_three_branches_in_100_nm_grains": 64, "lattice_thermal_diffusivity_mm2_per_s": 0.89, "isochoric_heat_capacity_MJ_per_m3_K": 1.6, "heat_carriers": {"median_free_path_nm": 12, "median_speed_km_per_s": 1.7, "median_lifetime_ps": 6.2, "percent_of_heat_capacity_that_carries_half_the_heat": 1.4}, "frequency_below_which_heat_is_carried_cm-1": {"50%": 37, "90%": 164}, "percent_of_heat_by_frequency_cm-1": {"0 to 50": 65, "50 to 100": 16, "100 to 150": 8, "150 to 200": 4, "200 to 250": 2, "250 to 300": 2, "over 300": 4}, "percent_of_heat_by_branch": {"1": 30, "2": 19, "3": 23, "4": 4, "5": 3, "6": 2, "7 to 24": 20}, "modes_that_carry_the_most_heat": [{"branch": 3, "at": "q = (1/9, 0, −1/9)", "equivalent_wavevectors": 2, "frequency_cm-1": 26, "speed_km_per_s": 4.5, "lifetime_ps": 32, "percent_of_heat": 3.1}, {"branch": 1, "at": "q = (0, 1/9, 0)", "equivalent_wavevectors": 2, "frequency_cm-1": 6, "speed_km_per_s": 1.4, "lifetime_ps": 380, "percent_of_heat": 2.8}, {"branch": 3, "at": "q = (1/9, 0, 0)", "equivalent_wavevectors": 2, "frequency_cm-1": 19, "speed_km_per_s": 3.5, "lifetime_ps": 43, "percent_of_heat": 2.4}, {"branch": 3, "at": "q = (0, 1/9, 0)", "equivalent_wavevectors": 2, "frequency_cm-1": 14, "speed_km_per_s": 3.1, "lifetime_ps": 54, "percent_of_heat": 1.9}, {"branch": 3, "at": "q = (1/9, 1/9, −1/9)", "equivalent_wavevectors": 4, "frequency_cm-1": 28, "speed_km_per_s": 4.0, "lifetime_ps": 15, "percent_of_heat": 1.8}, {"branch": 1, "at": "q = (1/9, 1/9, 0)", "equivalent_wavevectors": 4, "frequency_cm-1": 11, "speed_km_per_s": 1.6, "lifetime_ps": 84, "percent_of_heat": 1.7}, {"branch": 1, "at": "q = (0, 0, 1/9)", "equivalent_wavevectors": 2, "frequency_cm-1": 10, "speed_km_per_s": 1.6, "lifetime_ps": 110, "percent_of_heat": 1.3}, {"branch": 1, "at": "q = (1/9, 1/9, −1/9)", "equivalent_wavevectors": 4, "frequency_cm-1": 12, "speed_km_per_s": 1.7, "lifetime_ps": 58, "percent_of_heat": 1.3}], "heat_capacity_weighted_anharmonic_linewidth_percent_of_frequency": 5.1, "cubic_forces_at_classical_thermal_displacements_percent_of_harmonic": 22, "four_phonon_percent_of_heat_carrying_phonons_scattering": 11, "tunnelling_percent_of_conductivity": 15}, "ground_state": {"method": "r²SCAN", "program": "dft", "energy_above_hull_meV_per_atom": 0, "magnetic_order": "none"}, "notes_on_the_results": {"notes": ["The direction of the lowest principal value lies along b.", "The conductivity would be 12% higher without four-phonon scattering, and unchanged in the relaxation-time approximation.", "Our own correction for the longest sound waves, which phono3py's mesh samples poorly, gives 9% of the conductivity.", "The grains' walls are taken to scatter every phonon. The conductivity in grains includes 0.22 W/(m K) of tunnelling, which was calculated again with the walls' scattering added to the modes' widths. The values by axis within one grain include tunnelling.", "Tunnelling isn't calculated again for the mean values without four-phonon scattering and with one isotope of each element, but is held at 0.22 W/(m K).", "By the fitted force constants, the lowest optical mode at Γ is 57 cm⁻¹, with 89% of its kinetic energy on Sb and 10% on S; and the lowest mode of the waves that double the cell, at q = (1/2, 1/2, 0), is 40 cm⁻¹, with 78% of its kinetic energy on Sb and 20% on S. Under 40 cm⁻¹ the fit can be off by tens of cm⁻¹, and can hide a weak instability. A mode can be low because its atoms are heavy, so these shares needn't show which atom is held most loosely.", "At 300 K its phonons are strongly damped. Heat then also shifts their frequencies, which is left out, and can change the value by a third or more.", "A separate calculation of its harmonic spectrum, by frozen waves, found no imaginary mode at its own wavevectors.", "The remaining notes are on the crystal's structure and ground state.", "The crystal's relaxation began in space group P-1 with 8 atoms in the primitive cell, and ended within 0.03 Å of the higher symmetry of space group C2/c."]}, "run_times": {"this_property": ["Drawing of randomly displaced supercells: 2 s on 4 vCPUs (AMD EPYC).", "r²SCAN single point, 180 runs: from 8 s (24 atoms, 32 k-points) to 22 s (40 atoms, 32 k-points) on 16 vCPUs (AMD EPYC), summing to 38 min.", "r²SCAN single point, 2 runs (24 atoms, 18 k-points): 17 to 18 s each on 4 vCPUs (AMD EPYC).", "r²SCAN DFPT permittivity and Born charges with their ground state (8 atoms, 150 k-points, 448-point k-mesh for the density and further k-points of its own for the field's response): 2.5 min on 16 vCPUs (AMD EPYC).", "phono3py and FourPhonon, phonon Boltzmann transport with three-phonon scattering and randomly sampled four-phonon processes, after a fit of force constants to given forces (8 atoms, 1,458 three-phonon q-points): 5.6 min on 16 vCPUs (AMD EPYC).", "Together these used 12 vCPU-hours."]}}